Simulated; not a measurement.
{"formula": "RuIn3", "space_group": "P4_2/mnm", "property": "core-level shift in X-ray photoemission", "of": {"line": "Ru 3d", "reference": "ruthenium, in space group 194"}, "method": {"name": "r²SCAN without spin–orbit coupling, with a core electron taken out of one atom in a supercell of 32 atoms, and the valence electrons relaxed (ΔSCF). Our own script subtracts the reference crystal's result", "program": "VASP 6.6.1, with our DFT code and pydefect 0.10.1 for a charged supercell's images", "known_error": "In our tests on 31 lines of mostly covalent crystals with a gap and no oxygen or halogen, it missed the measured shifts by 0.3 eV on average, usually too high, and by about 0.9 in diamond, AlN and ZnS, while in ionic oxides most shifts were about 1 eV too high."}, "notes": ["The hole leaves the supercell charged. The screening part includes a correction of +0.11 eV for its periodic images, with the electrons' permittivity of 21.6 to 21.7 that our DFT code gives in r²SCAN.", "Counted from the valence band's top, as the known error's measurements of such crystals are too, a shift tells as much of that top as of the atom's charge. Counted from the Fermi level, as most spectra are, the line would lie higher by up to that top's real distance from the conduction band. The top is r²SCAN's, whose error differs between kinds of state, so a small shift between two crystals with unlike tops may be the functional's.", "A positive shift is a higher binding energy than the reference's. The initial-state part is from the level's depth in the ground state, and the screening part is positive where the hole is screened less well than in the reference. Satellites, vibrations and surfaces are left out.", "The level's depth is from the crystal's own cell, and the screening part from two runs of the supercell with the same settings, with the hole and without. There the hole's atom is a species of its own, and the others may have softer PAW files.", "The reference was calculated at its measured structure.", "The remaining notes are on the crystal's structure and ground state.", "In an intermetallic compound, boride, carbide or silicide of a transition metal, the gap in r²SCAN can be too wide as well as too narrow."], "values": {"binding_energy_from_the_valence_band_top_eV": 279.13, "binding_energy_shift_eV": -0.87, "initial_state_part_eV": -1.2, "screening_part_eV": 0.33, "counted_from": "the valence band's top", "reference_counted_from": "the Fermi level"}, "structure": {"cell": {"a": 7.023, "c": 7.298}, "sites": [["Ru", "4f", 0.1561, 0.1561, 0], ["In", "4c", 0, 0.5, 0], ["In", "8j", 0.3449, 0.3449, 0.2636]], "relaxed_in": "r²SCAN", "starting_structure": "a calculated one from the Materials Project"}, "ground_state": {"method": "r²SCAN", "program": "our DFT code", "energy_above_hull_meV_per_atom": 0, "magnetic_order": "none"}, "run_times": {"this_property": ["Our DFT code, r²SCAN DFPT permittivity and Born charges with their ground state (16 atoms, 5×5×5 k-mesh, 5×5×5 k-mesh for the density and further k-points of its own for the field's response): 40 s on 16 vCPUs (Intel Xeon).", "pydefect, image-charge correction: 2 s on 4 vCPUs (AMD EPYC).", "Its runs, timed or not, include those on its reference."]}}